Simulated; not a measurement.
{"material": "P6₃/mmc NbSe₂(0001) on Pm-3m NbIr₃(111)", "family": "joints between two conductors", "design": {"substrate": "NbIr3", "film": "NbSe2", "fit": 1}, "method": "One abrupt interface between two stoichiometric slabs in vacuum, at 0 K, with the film strained to the substrate. Indices are on the axes of each space group's standard setting. Each crystal was relaxed beforehand in r²SCAN+rVV10 in VASP. The learned potential PET-MAD ranked its faces and endings, and with D3 chose the arrangement, and but for magnetic metals and some other magnets set the film's thinning and inner displacements and each slab's far face, which DFT holds as they are. r²SCAN+rVV10 in our DFT code (PAW, 480 eV, dipole correction) relaxed up to 6 Å on each side of the interface, and the same atoms of each slab alone, for up to three pairs of endings. The values are those of the pair with the highest work of separation less the cost of its two cuts, which is the potential's less what the bare slabs gain in DFT.", "check_against_measurements": {"summary": "The works were compared with published values for 30 pairs. The 6 pairs of solid elements, whose values rest on estimated surface energies, were 0.27 J/m² off (root mean square), but the 24 of a metal on a carbide, nitride or boride, mostly measured as liquid drops and then raised by 28% (the median by which the solid metals' calculated surface energies exceed their liquids' measured surface tensions), were 1.3 J/m² too high on average, and their differences hardly beat predicting none (1.15 against 1.26 J/m²). The work functions of 41 faces, nearly all of elements, were 0.31 eV off, and 0.11 eV too low on average. Works between other compounds, and the distance, are unchecked. About a fifth of the library was added after this comparison: most of its magnets, ordered alloys and semimetals, every crystal of over 24 atoms, and those with Pr, Nd or a noble gas.", "properties": {"work of separation": {"bar": "missed, with an error in a change of 1.18 J/m², against a bar of 0.45 and 1.44 for predicting no change", "least_change_taken_as_resolved": "1.45 J/m²"}, "contact potential": {"bar": "missed, with an error in a change of 0.41 eV, against a bar of 0.30 and 0.82 for predicting no change", "least_change_taken_as_resolved": "0.45 eV"}}}, "warnings": ["Nothing tests how far the two crystals would react in time, or whether this interface could be grown. Other faces, endings or oxygen contents can give very different values."], "substrate": {"formula": "NbIr3", "space_group": "Pm-3m", "lattice_lengths_A": [3.888, 3.888, 3.888], "face": "(111)", "cells_in_the_ending": 1, "outer_planes_before_relaxing": "NbIr₃, NbIr₃ at 2.2 Å", "on_the_relaxed_bare_face": "each element's outermost atom lies at a depth of 0.0 Å for Nb and 0.0 Å for Ir", "bare_work_function_eV": 5.33}, "film": {"formula": "NbSe2", "space_group": "P6_3/mmc", "lattice_lengths_A": [3.467, 3.467, 12.687], "face": "(0001)", "cells_in_the_ending": 1, "outer_planes_before_relaxing": "Se, Nb at 1.7 Å", "on_the_relaxed_bare_face": "each element's outermost atom lies at a depth of 0.0 Å for Se and 1.6 Å for Nb", "note": "The lattice lengths are the unstrained crystal's, and the bare levels the strained film's.", "bare_work_function_eV": 5.89}, "fit": "7 cells of NbSe₂(0001) on 3 of NbIr₃(111), with [5-4-10] along [1-21], in 78.5 Å² and 114 atoms; the film is strained by +3.8% and +3.8% in the plane and −2.6% along its normal", "values": {"work_of_separation_J_per_m2": 1.99, "shortest_distance_across_A": 2.51, "contact_potential_eV": 0.55}, "standard_errors": {}, "definitions": {"work_of_separation_J_per_m2": "The energy to part the interface into two relaxed slabs, with the film still strained.", "shortest_distance_across_A": "The shortest distance between an atom of the substrate and one of the film.", "contact_potential_eV": "The film's work function less the substrate's, on the bare faces that join."}, "search": ["the learned potential PET-MAD, with D3's dispersion, relaxed 32 placings, and has a work of separation of 2.06 J/m² for this one", "NbIr₃ ends, before relaxing and in one cell of its face, in NbIr₃, NbIr₃ at 2.2 Å", "NbSe₂ ends, before relaxing and in one cell of its face, in Se, Nb at 1.7 Å"], "other_endings": [], "bonding": "shortest distance across 2.51 Å (Se–Ir, the film's atom first); contacts within 1.17 times their covalent radii and 0.7 Å of both atoms' shortest: Se–Ir 11.5 per nm² at 2.51–2.98 Å, Se–Nb 8.9 per nm² at 2.59–3.19 Å", "structure": {"cell_A": [[0.0, 9.523, 0.0], [-8.247, -4.762, 0.0], [0.0, 0.0, 35.84]], "symbols": "Nb Ir Ir Ir Nb Ir Ir Ir Nb Ir Ir Ir Nb Ir Ir Ir Nb Ir Ir Ir Nb Ir Ir Ir Nb Ir Ir Ir Nb Ir Ir Ir Nb Ir Ir Ir Nb Ir Ir Ir Nb Ir Ir Ir Nb Ir Ir Ir Nb Ir Ir Ir Nb Ir Ir Ir Nb Ir Ir Ir Nb Ir Ir Ir Nb Ir Ir Ir Nb Ir Ir Ir Se Nb Se Se Nb Se Se Nb Se Se Nb Se Se Nb Se Se Nb Se Se Nb Se Se Nb Se Se Nb Se Se Nb Se Se Nb Se Se Nb Se Se Nb Se Se Nb Se", "substrate_atoms": 72, "positions_from_the_learned_potential_A": [[-2.75, 1.59, 6.52], [-6.84, 3.95, 6.54], [-5.5, 1.62, 6.54], [-4.15, 3.95, 6.54], [-5.5, 3.18, 8.66], [-1.38, 0.79, 8.71], [-2.75, 3.17, 8.71], [-4.12, 0.8, 8.71], [-5.5, -0.0, 10.97], [-4.12, 2.38, 10.97], [-2.75, -0.0, 10.97], [-6.87, 2.38, 10.97], [-2.75, 1.59, 13.16], [-6.88, 3.97, 13.2], [-5.5, 1.58, 13.19], [-4.12, 3.97, 13.21], [-5.5, 3.17, 15.48], [-1.37, 0.79, 15.45], [-2.76, 3.18, 15.47], [-4.13, 0.79, 15.45], [-5.5, 0.0, 17.62], [-4.14, 2.39, 17.64], [-5.51, 4.73, 17.6], [-6.92, 2.36, 17.64], [-5.5, 6.35, 6.52], [-1.34, 3.95, 6.54], [-8.25, -3.14, 6.54], [-6.9, -0.82, 6.54], [-0.0, 3.18, 8.66], [-4.13, 5.56, 8.71], [-5.5, -1.59, 8.71], [-6.87, -3.97, 8.71], [0.0, 0.0, 10.97], [-6.87, -2.38, 10.97], [-5.5, 4.76, 10.97], [-1.37, 2.38, 10.97], [-5.49, -3.17, 13.16], [-1.38, 3.97, 13.21], [-8.25, -3.18, 13.2], [-6.87, -0.79, 13.2], [-8.25, -1.58, 15.48], [-4.11, 5.55, 15.47], [-5.5, -1.59, 15.46], [-6.88, -3.97, 15.45], [-0.0, -0.0, 17.59], [-6.83, -2.41, 17.63], [-0.0, 4.73, 17.64], [-1.35, 2.38, 17.6], [-8.24, 1.59, 6.52], [-4.09, -0.81, 6.54], [-2.75, 6.38, 6.54], [-1.41, 8.71, 6.54], [-2.75, -1.59, 8.66], [-6.88, 0.79, 8.71], [-0.0, 7.93, 8.71], [-1.37, 5.56, 8.71], [-2.75, 4.76, 10.97], [-1.37, 7.14, 10.97], [0.0, 4.76, 10.97], [-4.12, 7.14, 10.97], [-8.25, 1.59, 13.16], [-4.13, -0.79, 13.19], [-2.75, 6.34, 13.21], [-1.37, -0.79, 13.2], [-2.75, -1.59, 15.48], [-6.87, 0.79, 15.46], [-8.25, 3.18, 15.45], [-1.38, 5.54, 15.47], [-2.75, 4.76, 17.71], [-1.4, 7.16, 17.6], [-2.75, 0.05, 17.63], [-4.1, 7.15, 17.64], [-3.53, -0.71, 29.32], [-3.93, 1.33, 27.7], [-3.53, -0.7, 26.11], [-1.94, 0.6, 23.21], [-3.9, 1.34, 21.71], [-2.06, 0.54, 20.01], [-8.24, 4.74, 29.32], [-0.39, 2.01, 27.7], [-0.0, 9.5, 26.11], [-6.75, -3.41, 23.2], [-0.47, 2.02, 21.58], [-6.73, -3.27, 20.0], [-1.17, 6.1, 29.32], [-1.57, 8.13, 27.7], [-1.18, 6.1, 26.11], [-7.81, 2.76, 23.2], [-1.53, 8.08, 21.58], [-7.71, 2.68, 20.01], [-4.71, 5.42, 29.32], [-5.11, -2.07, 27.7], [-4.71, 5.42, 26.11], [-3.1, 6.75, 23.17], [-5.12, -2.08, 21.71], [-3.2, 6.81, 19.95], [-5.89, 2.01, 29.32], [-6.28, 4.05, 27.7], [-5.89, 2.02, 26.11], [-4.32, 3.44, 23.17], [-6.25, 4.13, 21.58], [-4.32, 3.32, 19.95], [-7.06, -1.39, 29.32], [-7.46, 0.65, 27.7], [-7.07, -1.38, 26.11], [-5.5, -0.02, 23.3], [-7.48, 0.68, 21.71], [-5.5, -0.02, 20.2], [-2.35, 2.69, 29.32], [-2.75, 4.73, 27.7], [-2.36, 2.7, 26.11], [-0.85, 4.04, 23.17], [-2.76, 4.74, 21.51], [-0.74, 4.1, 19.95]], "relaxed_positions_A": [[-2.75, 1.59, 6.52], [-6.84, 3.95, 6.54], [-5.5, 1.62, 6.54], [-4.15, 3.95, 6.54], [-5.5, 3.18, 8.66], [-1.38, 0.79, 8.71], [-2.75, 3.17, 8.71], [-4.12, 0.8, 8.71], [-5.5, 0.0, 10.97], [-4.12, 2.38, 10.97], [-2.75, 0.0, 10.97], [-6.87, 2.38, 10.97], [-2.75, 1.59, 13.16], [-6.88, 3.96, 13.21], [-5.51, 1.59, 13.2], [-4.12, 3.97, 13.22], [-5.5, 3.17, 15.5], [-1.35, 0.8, 15.46], [-2.75, 3.2, 15.47], [-4.14, 0.8, 15.45], [-5.5, 0.0, 17.63], [-4.15, 2.39, 17.63], [-5.52, 4.75, 17.61], [-6.93, 2.37, 17.62], [-5.5, 6.35, 6.52], [-1.34, 3.95, 6.54], [-8.25, -3.14, 6.54], [-6.9, -0.82, 6.54], [-0.0, 3.18, 8.66], [-4.13, 5.56, 8.71], [-5.5, -1.59, 8.71], [-6.87, -3.97, 8.71], [0.0, 0.0, 10.97], [-6.87, -2.38, 10.97], [-5.5, 4.76, 10.97], [-1.37, 2.38, 10.97], [-5.5, -3.17, 13.16], [-1.38, 3.97, 13.22], [-8.24, -3.17, 13.21], [-6.87, -0.79, 13.2], [-8.25, -1.57, 15.5], [-4.11, 5.55, 15.47], [-5.5, -1.57, 15.45], [-6.89, -3.98, 15.46], [-0.01, 0.0, 17.65], [-6.84, -2.41, 17.62], [0.01, 4.75, 17.64], [-1.35, 2.39, 17.62], [-8.24, 1.59, 6.52], [-4.09, -0.81, 6.54], [-2.75, 6.38, 6.54], [-1.41, 8.71, 6.54], [-2.75, -1.59, 8.66], [-6.88, 0.79, 8.71], [-0.0, 7.93, 8.71], [-1.37, 5.56, 8.71], [-2.75, 4.76, 10.97], [-1.37, 7.14, 10.97], [0.0, 4.76, 10.97], [-4.12, 7.14, 10.97], [-8.25, 1.59, 13.16], [-4.12, -0.79, 13.2], [-2.75, 6.35, 13.22], [-1.38, -0.79, 13.21], [-2.76, -1.58, 15.5], [-6.87, 0.79, 15.45], [-8.26, 3.2, 15.46], [-1.4, 5.55, 15.47], [-2.75, 4.76, 17.75], [-1.4, 7.17, 17.61], [-2.75, 0.06, 17.63], [-4.11, 7.16, 17.63], [-3.5, -0.71, 29.4], [-3.9, 1.33, 27.78], [-3.51, -0.71, 26.19], [-1.95, 0.58, 23.21], [-3.91, 1.35, 21.72], [-2.08, 0.52, 20.0], [-8.21, 4.73, 29.4], [-0.36, 2.01, 27.78], [0.03, 9.49, 26.19], [-6.75, -3.4, 23.21], [-0.47, 1.99, 21.59], [-6.75, -3.28, 19.99], [-1.14, 6.09, 29.4], [-1.54, 8.13, 27.78], [-1.15, 6.09, 26.19], [-7.81, 2.73, 23.2], [-1.51, 8.08, 21.58], [-7.68, 2.68, 20.0], [-4.68, 5.41, 29.4], [-5.08, -2.07, 27.78], [-4.68, 5.41, 26.19], [-3.1, 6.75, 23.17], [-5.13, -2.1, 21.71], [-3.19, 6.78, 19.93], [-5.86, 2.01, 29.4], [-6.25, 4.05, 27.78], [-5.86, 2.01, 26.19], [-4.32, 3.43, 23.18], [-6.27, 4.13, 21.59], [-4.32, 3.34, 19.95], [-7.03, -1.39, 29.4], [-7.43, 0.65, 27.78], [-7.04, -1.39, 26.19], [-5.5, -0.03, 23.3], [-7.5, 0.66, 21.7], [-5.5, -0.02, 20.22], [-2.32, 2.69, 29.4], [-2.72, 4.73, 27.78], [-2.33, 2.69, 26.19], [-0.85, 4.02, 23.17], [-2.76, 4.74, 21.51], [-0.79, 4.06, 19.92]], "largest_force_eV_per_A": 0.029}, "run_times": ["structure search with the learned potential PET-MAD and D3 (114 atoms): 179 s on 16 vCPUs (AMD EPYC).", "r²SCAN+rVV10 relaxation of a slab in our DFT code, 3 runs (42 to 114 atoms): 34 to 289 s each on 16 vCPUs (AMD EPYC, Intel Xeon).", "r²SCAN+rVV10 single point of a slab in our DFT code, 3 runs (42 to 114 atoms): 56 to 317 s each on 16 vCPUs (AMD EPYC, Intel Xeon)."]}